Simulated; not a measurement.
{"formula": "Ba4HfNb9O18", "space_group": "P4/mmm", "property": "electric field gradients and quadrupole couplings", "method": {"name": "r²SCAN", "program": "dft", "known_error": "In our tests on 74 crystals, 83 quadrupole couplings of various elements lay typically 10% from the measured ones, and within 25% four times in five, though small ones can be far off."}, "notes": ["The gradients are for atoms at rest. Vzz is the tensor's principal value of largest size. A coupling is the size of eQVzz/h, for the isotope's tabulated quadrupole moment Q (Stone, IAEA, INDC(NDS)-0833, 2021). A site's number counts its element's sites in the structure's order.", "Spin–orbit coupling is left out, which can move the gradients at and beside Hf. In our tests it moved some heavy elements' by next to nothing, and Bi's in Bi₂Se₃ by over half."], "caution": "Some of these results are doubtful; see the notes after them.", "structure": {"cell": {"a": 4.183, "c": 24.659}, "sites": [["Ba", "2g", 0, 0, 0.0839], ["Ba", "2g", 0, 0, 0.4167], ["Hf", "1c", 0.5, 0.5, 0], ["Nb", "1d", 0.5, 0.5, 0.5], ["Nb", "2h", 0.5, 0.5, 0.1696], ["Nb", "2h", 0.5, 0.5, 0.3328], ["Nb", "4i", 0, 0.5, 0.2516], ["O", "2e", 0, 0.5, 0.5], ["O", "2f", 0, 0.5, 0], ["O", "2g", 0, 0, 0.252], ["O", "2h", 0.5, 0.5, 0.0843], ["O", "2h", 0.5, 0.5, 0.4202], ["O", "4i", 0, 0.5, 0.1662], ["O", "4i", 0, 0.5, 0.3375]], "relaxed_in": "r²SCAN", "starting_structure": "a guess, made by putting other elements into another crystal's structure, and relaxing or resizing it with learned potentials"}, "values": {"sites": {"Ba1": {"Vzz_1e21_V_per_m2": 0.69, "asymmetry": 0.0, "isotope": "137Ba", "quadrupole_coupling_size_MHz": 3.96, "highest_NQR_line_MHz": 1.98}, "Ba2": {"Vzz_1e21_V_per_m2": -0.58, "asymmetry": 0.0, "isotope": "137Ba", "quadrupole_coupling_size_MHz": 3.33, "highest_NQR_line_MHz": 1.66}, "Hf": {"Vzz_1e21_V_per_m2": -0.26, "asymmetry": 0.0, "isotope": "177Hf", "quadrupole_coupling_size_MHz": 21.3, "highest_NQR_line_MHz": 4.56}, "Nb1": {"Vzz_1e21_V_per_m2": -10.1, "asymmetry": 0.0, "Vzz_axis": "along c (towards a neighbouring O)", "isotope": "93Nb", "quadrupole_coupling_size_MHz": 78.4, "highest_NQR_line_MHz": 13.1}, "Nb2": {"Vzz_1e21_V_per_m2": -10.8, "asymmetry": 0.0, "Vzz_axis": "along c (towards a neighbouring O)", "isotope": "93Nb", "quadrupole_coupling_size_MHz": 83.8, "highest_NQR_line_MHz": 14.0}, "Nb3": {"Vzz_1e21_V_per_m2": -8.21, "asymmetry": 0.0, "Vzz_axis": "along c (towards a neighbouring O)", "isotope": "93Nb", "quadrupole_coupling_size_MHz": 63.5, "highest_NQR_line_MHz": 10.6}, "Nb4": {"Vzz_1e21_V_per_m2": -16.0, "asymmetry": 0.34, "Vzz_axis": "at right angles to c", "isotope": "93Nb", "quadrupole_coupling_size_MHz": 124, "highest_NQR_line_MHz": 20.5}, "O1": {"Vzz_1e21_V_per_m2": 2.39, "asymmetry": 0.95, "isotope": "17O", "quadrupole_coupling_size_MHz": 1.48, "highest_NQR_line_MHz": 0.395}, "O2": {"Vzz_1e21_V_per_m2": 0.28, "asymmetry": 0.55, "isotope": "17O", "quadrupole_coupling_size_MHz": 0.174, "highest_NQR_line_MHz": 0.05}, "O3": {"Vzz_1e21_V_per_m2": -1.66, "asymmetry": 0.0, "isotope": "17O", "quadrupole_coupling_size_MHz": 1.03, "highest_NQR_line_MHz": 0.308}, "O4": {"Vzz_1e21_V_per_m2": 2.11, "asymmetry": 0.0, "isotope": "17O", "quadrupole_coupling_size_MHz": 1.3, "highest_NQR_line_MHz": 0.391}, "O5": {"Vzz_1e21_V_per_m2": 0.81, "asymmetry": 0.0, "isotope": "17O", "quadrupole_coupling_size_MHz": 0.5, "highest_NQR_line_MHz": 0.15}, "O6": {"Vzz_1e21_V_per_m2": 0.97, "asymmetry": 0.19, "isotope": "17O", "quadrupole_coupling_size_MHz": 0.603, "highest_NQR_line_MHz": 0.18}, "O7": {"Vzz_1e21_V_per_m2": 1.09, "asymmetry": 0.02, "isotope": "17O", "quadrupole_coupling_size_MHz": 0.674, "highest_NQR_line_MHz": 0.202}}}, "ground_state": {"method": "r²SCAN", "program": "dft", "energy_above_hull_meV_per_atom": 1, "magnetic_order": "none"}, "notes_on_the_results": {"notes": ["By Löwdin's projections, Nb1's d orbitals hold 3.24 electrons, and dxy + dx²−y² − (dxz + dyz)/2 − dz² is +0.12, with z along the axis of Vzz; Nb2's d orbitals hold 3.58 electrons, and dxy + dx²−y² − (dxz + dyz)/2 − dz² is −0.57, with z along the axis of Vzz; Nb4's d orbitals hold 3.88 electrons, and dxy + dx²−y² − (dxz + dyz)/2 − dz² is −0.95, with z along the axis of Vzz. These counts move charge from anions to cations, so they compare only between sites with like neighbours, and to about 0.03 electron. A positive imbalance makes Vzz more positive, but uneven p orbitals, which aren't counted, often outweigh it.", "At Ba1, Ba2, Hf, O1, O2, O3, O4, O5, O6 and O7, a coarser mesh of k-points may change the gradient by up to a quarter, or by 0.04 × 10²¹ V/m² where it is small.", "Where the asymmetry is near 1, Vzz's sign and axis say little."]}, "run_times": {"this_property": ["r²SCAN single point with electric field gradients, 2 runs (32 atoms): 14 s (128 k-points) and 33 s (288 k-points) on 16 vCPUs (AMD EPYC).", "r²SCAN single point (32 atoms, 196 k-points): 34 s on 16 vCPUs (Intel Xeon).", "Together these used 22 vCPU-minutes."]}}